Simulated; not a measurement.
{"formula": "MgCu2", "space_group": "Fd-3m", "property": "the elastic constants, and the bulk, shear and Young's moduli", "method": {"name": "small strains, starting from the crystal as relaxed in AM05", "program": "VASP 6.6.1", "run_in": "AM05", "as_run": ["The strained cells have a Gaussian smearing of 0.1 eV, on a k-mesh whose supercell is about 100 Å across.", "VASP strained the relaxed crystal, in AM05."], "in_general": "The cell is strained slightly along each independent direction, its atoms are relaxed, and the elastic constants are read from the stresses, in the ground state's own method and magnetic order. The moduli are Hill's means for a dense polycrystal at 0 K. They say how a perfect crystal gives at first, and nothing of when it yields or breaks. Our DFT code, VASP or ABINIT gives the forces and stresses, and our own scripts fit the constants to them. Outside our DFT code they also relax the atoms, and they correct VASP's stress for its cutoff."}, "notes": ["VASP strained the relaxed crystal, in AM05."], "structure": {"origin_choice": 2, "cell": {"a": 6.952}, "sites": [["Mg", "8a", 0.125, 0.125, 0.125], ["Cu", "16d", 0.5, 0.5, 0.5]], "relaxed_in": "AM05", "starting_structure": "a measured one from the Crystallography Open Database"}, "values": {"bulk_modulus_in_GPa": 101, "shear_modulus_in_GPa": 43, "Young's_modulus_in_GPa": 113}, "notes_on_the_results": {"notes": ["Elastic constants in GPa (atoms relaxed under strains of about 2%): C₁₁ = 146, C₁₂ = 78.6, C₄₄ = 50.5.", "A polycrystal, by Hill's mean: bulk modulus 101 GPa, shear modulus 42.8 GPa, Young's modulus 113 GPa, Poisson's ratio 0.31.", "The strained cells have a Gaussian smearing of 0.1 eV, on a k-mesh whose supercell is about 100 Å across. A Gaussian smearing of 0.1 eV, as here, can hide a softness that comes from flat bands at the Fermi level, and this calculation tests neither that width nor its k-mesh."]}, "run_times": {"this_calculation": ["The learned potential PET-OMat, finite-difference Hessian to precondition DFT's relaxation, 2 runs (6 atoms): 8 s each on 4 vCPUs (AMD EPYC).", "VASP, AM05 relaxation in a fixed cell for the elastic constants, 2 runs (6 atoms, 21×21×21 k-mesh, 2 steps): 31 to 36 min each on 16 vCPUs (AMD EPYC).", "Together these used 18 vCPU-hours."]}}